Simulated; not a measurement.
{"formula": "VFe4Sn", "space_group": "F-43m", "property": "orbital make-up of the electronic states", "method": {"name": "r²SCAN, with Löwdin's projections of the states", "program": "our DFT code", "known_error": "In our tests on 61 crystals, our DFT code and VASP agreed within 0.05 eV on a centre and 1 point on a share nine times in ten, but another choice of orbitals often changes a share by 10 to 60% of itself, and typically moves a centre by 0.1 eV, or by 0.3 for an early metal's d and 0.7 for a metal's p."}, "notes": ["Our DFT code projects the states on free atoms' orbitals, made orthogonal by Löwdin's method, and our own script averages over energy, so counts and shares are approximate.", "A shell's centre is the mean energy of the middle 80% of its filled states, over all its element's atoms, and its marks are the means around their 10% and 90% points. Its count includes its share of the bonds, so a formally empty shell has one too.", "Energies are from the Fermi level, and states are counted down to −12 eV, or −17 for V 3d, Sn 5s and Sn 5p. A shell may have gaps between its marks, so its centre is a mean and needn't be a level. Weight in a distant band can pull a mark far out, and the centre too.", "Densities of states are of both spins, and are converged to about 5%, except beside narrow peaks and in dips. Those at the Fermi level are averaged over about 0.1 eV, so beside a steep edge they take in its tail.", "The rest of the states lies in shells that aren't named, such as most elements' outer s, or in no orbital, as between the atoms. Most metals' empty p shells aren't projected on, so their neighbours' counts and shares take in part of that weight.", "These states are calculated without spin–orbit coupling, which would split Sn 5p.", "The remaining notes are on the crystal's structure and ground state.", "r²SCAN puts the magnetic metals Cr, Fe and Co too low in energy beside many of their compounds, so one that has been made can seem unstable, most of all where that element is among its competing phases. r²SCAN puts grey tin, the reference for Sn, about 0.1 eV per atom too far below white tin, the metal (against the real difference in Mehl et al., arXiv:2010.07168). So a metal's formation energy can be about 0.1 eV too high for each Sn atom, as our fit to measured intermetallics also finds, with a wide scatter. That changes its energy above the hull only where elemental Sn is a competing phase.", "r²SCAN can give a metal moments that are too large, or that the real one lacks, and can choose the wrong order."], "values": {"filled_shells": {"V 3d": {"electrons_per_atom": 3.9, "centre_eV": -2.02, "lower_mark_eV": -4.1, "upper_mark_eV": -0.6}, "Fe 3d": {"electrons_per_atom": 6.7, "centre_eV": -2.76, "lower_mark_eV": -4.7, "upper_mark_eV": -0.9}, "Sn 5s": {"electrons_per_atom": 1.4, "centre_eV": -8.63, "lower_mark_eV": -9.9, "upper_mark_eV": -3.7}, "Sn 5p": {"electrons_per_atom": 3.4, "centre_eV": -3.96, "lower_mark_eV": -6.3, "upper_mark_eV": -0.7}}, "states_at_the_fermi_level_per_eV_per_atom": 0.53, "mean_states_per_eV_per_atom_in_ranges_from_the_fermi_level": {"−1.5 to 0 eV": 0.98, "−0.3 to 0 eV": 0.59, "0 to 0.3 eV": 0.46, "0 to 1.5 eV": 0.8}, "shares_at_the_fermi_level_percent": {"Fe 3d": 44, "V 3d": 21, "Sn 5p": 14, "Sn 5s": 2, "the rest": 19}, "states_at_the_fermi_level_per_eV_per_atom_of_its_element": {"V 3d": 0.69, "Fe 3d": 0.35, "Sn 5s": 0.051, "Sn 5p": 0.45}}, "structure": {"cell": {"a": 6.936}, "sites": [["V", "4a", 0, 0, 0], ["Fe", "16e", 0.6249, 0.6249, 0.6249], ["Sn", "4c", 0.25, 0.25, 0.25]], "relaxed_in": "r²SCAN", "starting_structure": "a calculated one from the Alexandria database"}, "ground_state": {"method": "r²SCAN", "program": "our DFT code", "energy_above_hull_meV_per_atom": 90, "magnetic_order": "ferrimagnetic"}, "notes_on_the_results": {"notes": ["Within 1.5 eV of the Fermi level the density of states, per eV and atom and averaged over about 0.1 eV, is highest (1.63) at −1.30 eV. It stays above half of that from −1.53 to −0.53 eV, which reaches beyond those 1.5 eV. Within 1.5 eV of the Fermi level it is lowest (0.45) at +0.25 eV."]}, "run_times": {"this_property": ["Our DFT code, r²SCAN single point with density of states (6 atoms, 9×9×9 k-mesh, 16×16×16 k-mesh for the density of states, spin-polarised): 2.3 min on 4 vCPUs (Intel Xeon)."]}}